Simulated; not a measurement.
{"film": "amorphous In–Zn oxide (In:Zn = 1:1)", "defect": "one H in an oxygen vacancy", "method": "Plane-wave PAW DFT in VASP 6.6.1, with the potentials In_d, Ga_d_GW, Zn, O and H, at 450 eV, in a periodic amorphous cell of about 72 metal atoms, made self-consistent at the one k-point (¼, ¼, ¼). Each run begins with a rough one in PBEsol, which in a charged cell gives a BRMIX warning, as it starts from neutral atoms. Every run is a single point at a structure that r²SCAN relaxed in our DFT code, in a cell that a learned potential had quenched. A defect's structure is a minimum from a search about one site. It needn't be the lowest there, nor its charge the stable one. The cell has one defect for about 100 O, and a uniform background cancels any charge. Its O are matched to the perfect film's by the least movement, which also names any vacant site, and a distance from the defect is from the nearest of that site and its H. r²SCAN and LAK are meta-GGAs, and HSE06 is a screened hybrid. A shift is a core electron's binding energy, as XPS sees it, less its element's mean in the perfect cell. An initial-state shift has no hole, and is that of the depth of r²SCAN's 1s level, for the metals too. A shift with the hole comes from the cost in total energy of taking an electron from one atom's O 1s, In 3d, Ga 2p or Zn 2p shell and out of the cell, while the valence electrons relax, without spin, and the atoms and the other core electrons are held. That cost less the 1s level's depth is set against its mean over eight O, or two atoms of that metal, drawn at random from the perfect cell, and the difference is added to the initial-state shift. A defect's cell is aligned with the perfect one on the levels of the half of the atoms that lie furthest from the defect. The atoms described are any hydroxyl's O, the nearest metal to any H on metal and, where electrons are trapped, the nearby metal or pair of metals whose spheres gain most s electrons in r²SCAN. Beside an H, those must also match the metals that hold the electrons in our DFT code. If that leaves no O or no metal, the most changed one is added, which is that within 4 Å whose 1s level the defect moves most, up or down. In, Ga and Zn count as bonded to O within 2.65, 2.35 and 2.5 Å, and to H within 2.45, 2.2 and 2.25, and H to O within 1.3.", "film's_making": "The film is modelled by 7 cubic, periodic and stoichiometric cells of 162 atoms, with no surface and no hydrogen of their own. A learned potential cooled each from a melt, at 10 K/ps from 1,900 to 700 K, at no pressure. 5 more of this film's cells were dropped for beginning to crystallise. r²SCAN relaxed the cells to zero pressure, though a cube keeps a shear stress of about 1 GPa, and aged them: it put a vacancy (neutral, and +2) or a proton at each O, or a hydride beside each metal atom, relaxed, undid that and relaxed again, and kept any form that was over 0.04 eV lower with no O–O or metal–metal bond. A wider search can still find lower ones. A sputtered or ALD film isn't made so, and its structure may differ.", "known_errors": "An initial-state shift can have the wrong sign beside a defect: in our first 450 or so defects, r²SCAN's hole added 0.4 to 1.0 eV at a hydroxyl, and took 0.3 to 1.0 eV from a metal with trapped electrons, 0.2 ± 0.1 from a hydride's metal and 0.1 ± 0.2 from an O beside a vacancy. Beside a charged defect that was alone, with no free carriers, the shifts would be roughly 0.2 eV higher for each positive charge and lower for each negative one, which can be 100% of them, and that isn't added. The few drawn atoms leave the zero of the shifts with a hole unsure by about 0.04 eV, or 8% of a shift of 0.5 eV. In five defects' cells, a cutoff of 600 eV or four k-points moved r²SCAN's shifts by at most 0.01 eV, or 2% of their mean size. Between gases, such shifts were within about 5% of those of PySCF with all electrons, though each metal had only two or three gases. No larger cell was tried, and no second code has repeated a film.", "lab_check": "Against hydroxyls' measured O 1s shifts in eight crystalline hydroxides and oxyhydroxides, r²SCAN's were 14% (0.16 eV) off on average, mostly too small, which passes our bar of 25%. LAK's and HSE06's were 12% off. In amorphous InGaZnO₄, ZnGa₂O₄ and ZnAl₂O₄, seven separations of O 1s from a metal's line, less the same in that metal's own oxide, were 92% (0.23 eV) off in r²SCAN, which misses that bar, though the sources themselves scatter by 0.1 to 0.3 eV. The shifts of metal–metal bonds in GaSe and InSe had the right sign and were 33% too small, but are too few for a test. No shift at a vacancy or a hydride was checked.", "series": "XPS shifts: single H atoms in oxygen vacancies in amorphous In–Zn oxide (In:Zn = 1:1)", "cell": {"name": "cell 3, site 139", "atoms_with_no_defect": "In36 Zn36 O90", "side_Å": 12.68, "film's_density_g/cm³": 6.32}, "charge": "−1", "hydrogen_is": "H on metal", "metals_about_the_vacant_site_in_the_perfect_film": "In3Zn", "atoms_within_4_Å_of_the_defect_or_described_below,_by_their_numbers_in_this_cell,_xyz_in_Å": "the vacant site: 3.85 -0.03 2.50; H 161: 0.00 0.00 0.00; In 2: 2.94 0.45 1.16; Zn 37: -0.67 1.13 1.28; In 7: 0.80 -1.78 -0.07; In 35: 0.54 1.25 -1.47; In 29: 3.57 -0.26 4.78; O 109: 1.05 0.35 2.09; O 111: 0.93 -0.78 -2.04; O 136: -1.39 1.89 -0.63; In 30: 3.14 -2.36 2.19; In 1: 4.69 2.28 2.42; O 73: -1.35 -2.29 -0.47; O 104: 4.49 1.67 4.50; O 95: -1.96 -0.18 1.97; O 154: 5.37 -2.41 2.18; Zn 61: -2.61 -1.12 0.42; O 78: 2.97 -1.58 0.19; Zn 71: -0.87 -1.69 -2.28; O 150: 2.45 1.66 -0.54; O 96: 2.97 -2.29 4.30; O 145: 2.65 2.73 2.06; Zn 45: -0.32 -1.08 2.91; O 97: 0.91 -2.37 1.95; O 148: 5.70 -0.82 4.99; O 160: 1.94 1.03 4.88; O 149: 5.71 0.07 -0.31; O 72: -2.01 -0.24 -2.76; Zn 39: 1.25 2.09 3.32; O 127: -5.91 1.84 2.06; Zn 67: -6.06 -1.85 3.67; O 134: -0.65 2.18 2.93; In 23: -3.22 1.14 -1.57; Zn 54: 6.30 1.16 5.10; In 24: -5.87 -1.55 0.63; O 79: 0.67 1.43 -3.58; O 86: 1.26 -3.54 -1.12; O 88: 0.86 3.46 -1.66", "about_this_form": ["A wider search in r²SCAN has since found a lower form at this site and charge.", "In r²SCAN this form's highest filled level lies over the conduction edge or within 0.3 eV of it, so in a larger cell the band may take its electrons.", "Its H is bonded as at charge +1, and metals nearby trap the two further electrons. Except in Ga-rich films with no In, such forms nearly always lie over their site's form at +1 in HSE06, even with the Fermi level at the conduction edge."], "atoms": [{"line": "O 1s of atom 109", "is": "the most changed O within 4 Å", "neighbours_(and_how_many_O_each_metal_has)": "Zn at 2.05 Å (4 O), In at 2.11 Å (4 O), Zn at 2.14 Å (5 O), Zn at 2.14 Å (5 O)", "from_the_defect_Å": 2.36, "in_the_perfect_film": "Zn at 1.97 Å (4 O), In at 2.17 Å (6 O), In at 2.17 Å (6 O), In at 2.22 Å (5 O)", "moved_from_there_Å": 1.61, "initial-state_shift_in_r²SCAN_eV": -1.04, "of_which_the_change_from_the_perfect_film_eV": -0.98, "shift_with_the_hole_eV": {"r²SCAN": -1.43, "LAK": -1.5, "HSE06": -1.53}}, {"line": "Zn 2p of atom 37", "is": "the nearest metal to an H on metal", "neighbours": "O at 1.95, 1.96, 2.05 and 2.18 Å; H at 1.83 Å; nearest metal Zn at 2.76 Å", "from_the_defect_Å": 1.83, "in_the_perfect_film": "O at 1.93, 1.96, 1.97 and 2.07 Å; nearest metal Zn at 2.82 Å", "moved_from_there_Å": 0.2, "initial-state_shift_in_r²SCAN_eV": 0.15, "of_which_the_change_from_the_perfect_film_eV": 0.21, "shift_with_the_hole_eV": {"r²SCAN": -0.22, "LAK": -0.25, "HSE06": -0.26}}, {"line": "In 3d of atom 2", "is": "a metal with a share of the trapped electrons", "neighbours": "O at 2.11, 2.14, 2.26 and 2.46 Å; nearest metal In at 2.83 Å", "from_the_defect_Å": 1.69, "in_the_perfect_film": "O at 2.08, 2.10, 2.13, 2.22 and 2.33 Å; nearest metal In at 3.06 Å", "moved_from_there_Å": 0.55, "s_electrons_gained_in_r²SCAN": 0.16, "initial-state_shift_in_r²SCAN_eV": 0.17, "of_which_the_change_from_the_perfect_film_eV": -0.21, "shift_with_the_hole_eV": {"r²SCAN": -0.57, "LAK": -0.65, "HSE06": -0.7}}], "other_atoms_within_4_Å": {"columns": "the atom (and its neighbours), its distance from the defect in Å, its initial-state shift in r²SCAN, and the change in that from the perfect film, in eV", "rows": ["In 7 (5 O and 1 H, was 6 O) 1.95 -0.19 0.25", "In 35 (5 O and 1 H, was 6 O) 2.00 0.25 0.21", "In 29 (5 O, was 6 O) 2.31 0.38 0.52", "O 111 (In3Zn) 2.37 -0.08 -0.01", "O 136 (In3Zn) 2.43 0.36 -0.13", "In 30 (5 O, was 6 O) 2.46 0.12 0.25", "In 1 (5 O) 2.46 0.13 -0.23", "O 73 (In2Zn2) 2.70 0.02 -0.08", "O 104 (In2Zn2) 2.70 -0.02 -0.03", "O 95 (InZn3) 2.78 -0.51 -0.30", "O 154 (In2Zn2) 2.85 0.00 0.15", "Zn 61 (4 O) 2.87 -0.10 -0.07", "O 78 (In3Zn) 2.92 -0.07 -0.06", "Zn 71 (4 O) 2.97 -0.20 0.07", "O 150 (In4) 3.01 0.29 -0.05", "O 96 (In2Zn2) 3.02 0.41 0.35", "O 145 (In3Zn) 3.03 -0.29 -0.60", "Zn 45 (5 O, was 4 O) 3.12 -0.46 -0.32", "O 97 (In2Zn2) 3.20 -0.22 -0.23", "O 148 (In2Zn2) 3.21 0.62 0.14", "O 160 (InZn3) 3.23 -0.23 0.10", "O 149 (In2Zn) 3.37 0.12 -0.18", "O 72 (In3Zn) 3.42 0.29 0.07", "Zn 39 (5 O, was 4 O) 3.45 -0.81 -0.55", "O 127 (In3Zn) 3.49 -0.11 -0.18", "Zn 67 (4 O) 3.52 0.05 0.08", "O 134 (Zn4) 3.71 -0.61 -0.36", "In 23 (6 O) 3.76 -0.14 -0.01", "Zn 54 (4 O) 3.76 0.73 -0.01", "In 24 (6 O) 3.81 -0.03 0.02", "O 79 (In4) 3.91 0.24 -0.01", "O 86 (InZn3) 3.92 -0.44 -0.05", "O 88 (In4) 3.93 -0.26 -0.10"]}, "initial-state_shifts_in_r²SCAN_of_the_cell's_89_O": {"mean_change_from_the_perfect_film_of_the_21_within_4_Å_eV": -0.12, "greatest_eV": {"here": 0.89, "at_the_same_sites_in_the_perfect_film": 0.83}, "number_over_+0.8_eV": {"here": 2, "at_the_same_sites_in_the_perfect_film": 1}}, "rough_addition_to_the_shifts_beside_the_defect_if_it_were_alone,_with_no_background_or_free_carriers,_as_a_point_charge_in_the_film's_calculated_static_permittivity_eV": -0.18, "mean_seconds_for_one_hole_on_16_vCPUs,_with_the_last_two_starting_from_r²SCAN's_orbitals": {"the start in PBEsol": 249, "r²SCAN": 578, "LAK": 687, "HSE06": 2568}, "run_times": ["r²SCAN ground state, with core levels and field gradients, in VASP, 2 runs (162 atoms): 516 to 647 s each on 16 vCPUs (AMD EPYC, Intel Xeon).", "single points with a core hole in r²SCAN, then LAK, then HSE06, in VASP, 3 runs (162 atoms): 3,937 to 4,229 s each on 16 vCPUs (AMD EPYC, Intel Xeon).", "LAK ground state, with core levels and field gradients, in VASP (162 atoms): 594 s on 16 vCPUs (AMD EPYC).", "HSE06 ground state, with core levels and field gradients, in VASP (162 atoms): 1,877 s on 16 vCPUs (Intel Xeon)."]}